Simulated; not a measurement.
{"material": "A free film of monoclinic (P2₁/c) Hf0.5Zr0.5O2 with (011) faces, 8 layers of cations thick, at its crystal's own lattice, with 1 × (O replaced by 2 Cl) on each face of the cell", "series": ["A free film of monoclinic (P2₁/c) Hf0.5Zr0.5O2 with (011) faces, 8 layers of cations thick, at its crystal's own lattice, with both faces ended alike. What changes is the ending.", "A free film of a compound in the phase monoclinic (P2₁/c) with (011) faces, 8 layers of cations thick, at its crystal's own lattice, with 1 × (O replaced by 2 Cl) on each face of the cell. What changes is the compound.", "A free film of Hf0.5Zr0.5O2 with faces that come from the fluorite cube's {110}, 8 layers of cations thick, at its crystal's own lattice, with 1 × (O replaced by 2 Cl) on each face of the cell. What changes is the phase and its face."], "method": "Plane-wave PAW DFT in VASP 6.6.1, with static nuclei and a 600 eV cutoff, on a neutral periodic film of Zr8Hf8O30Cl4 with 14 Å of vacuum and a dipole correction. It was cut from the crystal's r²SCAN+rVV10 structure (indexed on a cell of 5.107, 5.209 and 5.268 Å at 90.0°, 99.2° and 90.0°), with a face of 5.107 × 7.409 Å at 83.5°. Hf and Zr fill alternate planes, which cross the film. Energies are on a 3×1 k-mesh that is shifted off Γ. Levels are on a 2×2 one with Γ, which can miss a band's edge, and so are HSE06's energies, as differences from r²SCAN+rVV10's. One-shot HSE06 is HSE06's energy and levels on r²SCAN+rVV10's orbitals, without self-consistency. There is no vibrational energy, substrate or electrode. The learned potential PET-MAD, with an electrostatic term of ours, relaxed 858 arrangements of a face on 1 cut of the crystal, with the inside held, and then 24 whole films. With its steps, r²SCAN+rVV10 relaxed 1 structure. No larger cell was searched, and no other phase unless the film fell into it. Every atom was free, with no symmetry. The other functionals' values are single points on that structure and on its crystal's. By our own marks, a film keeps its phase if at most a twentieth of its middle layers' bonds break, as few are new, and as vectors they lie within 0.42 Å of the crystal's on average. A bond that moves by over 1.2 Å counts as broken.", "known_errors": ["We have no measured energy for this sort of ending.", "The crystals' ionisation energies in HSE06, one-shot or self-consistent, against 9 from photoemission on oxides and GaN: 7% off on average (our mark is 10%), and 3 are too large in size; the changes between them are 71% off (mark 50%), and 24 of 27 go the right way. This missed our marks.", "A search with twice the effort, from another seed, found a lower form, by over 0.02 J/m², in 3 of 34 films with an ending or moved ions that keep their phase. The largest gain was 0.09 J/m², or 8% of their mean surface energy.", "The records give the forms so found, but a film with no such start may have missed as much.", "In PBEsol, Quantum ESPRESSO's energies for each area differ from VASP's by 1.1% on average, in 82 of our bare films.", "On average over the 306 of our bare Hf0.5Zr0.5O2 films that had both, one-shot HSE06 differs from self-consistent HSE06 by 0.2% in the energy for each area, +0.05 eV (+0.6%) in the ionisation energy and +0.13 eV (+2.4%) in the gap."], "thickness_at_the_crystal's_density_nm": 1.47, "r²SCAN+rVV10_phase": "Of the 78 bonds that its middle has as cut, it has broken 0, and it has made 0 new. As vectors they lie 0.07 Å from the crystal's. The coordination there is 6.7. So it keeps its phase.", "energies": {"about": "The film's energy over that of its crystal and the gases, for the area of its two faces, so it's their mean. The cell takes up 4 HCl and gives off 2 H2O, as free molecules at 0 K.", "surface_energy_J_per_m2": {"r²SCAN+rVV10": 0.657, "r²SCAN": 0.516, "PBEsol": 0.485, "LDA": 0.589, "one-shot HSE06": 0.419, "spread_as_percent_of_the_main_value": 36}, "the_compound's_usual_phase": "monoclinic (P2₁/c)", "the_film's_energy_over_that_phase's_crystal_and_the_gases_meV_per_cation": {"r²SCAN+rVV10": 192.7, "r²SCAN": 151.4, "PBEsol": 142.1, "LDA": 172.9, "one-shot HSE06": 122.9}, "coverage": "2.66 × (O replaced by 2 Cl) per nm²", "energy_of_the_change_from_the_bare_film_eV": {"for": "each (O replaced by 2 Cl)", "r²SCAN+rVV10": -2.889, "r²SCAN": -2.698, "PBEsol": -2.52, "LDA": -2.74, "one-shot HSE06": -2.646, "methods_agree_on_the_sign": "yes"}}, "r²SCAN+rVV10_stress": {"about": "The film's stress beyond its crystal's, as the mean of its two faces. It's positive where a face would shrink, and x is along the cell's first axis.", "surface_stress_N_per_m": {"xx": -1.6, "yy": 1.29, "xy": 0.4}}, "levels_eV": {"the_top's_vacuum_over_the_bottom's": {"r²SCAN+rVV10": -0.04, "r²SCAN": -0.04, "PBEsol": -0.03, "LDA": -0.04}, "about_the_edges": "Against the vacuum beside each face. The film's own edges are its last filled and first empty levels, wherever in the film they lie. The crystal's edges are those of the bulk, placed by the mean potential at the middle layers' cations, so they leave out surface states and confinement.", "the_film's_own_edges": {"r²SCAN+rVV10": {"top": {"ionisation_energy": 8.56, "electron_affinity": 4.34}, "bottom": {"ionisation_energy": 8.61, "electron_affinity": 4.38}, "gap": 4.22}, "one-shot HSE06": {"top": {"ionisation_energy": 9.23, "electron_affinity": 3.89}, "bottom": {"ionisation_energy": 9.27, "electron_affinity": 3.93}, "gap": 5.34}}, "the_crystal's_edges": {"r²SCAN+rVV10": {"top": {"ionisation_energy": 8.73, "electron_affinity": 4.46}, "bottom": {"ionisation_energy": 8.77, "electron_affinity": 4.5}, "gap": 4.27}, "one-shot HSE06": {"top": {"ionisation_energy": 9.46, "electron_affinity": 4.01}, "bottom": {"ionisation_energy": 9.5, "electron_affinity": 4.05}, "gap": 5.45}}, "change_in_the_crystal's_ionisation_energy_from_the_bare_film_as_the_faces'_mean": {"r²SCAN+rVV10": 2.44, "one-shot HSE06": 2.44, "methods_agree_on_the_sign": "yes"}}, "r²SCAN+rVV10_structure": {"about": "Coordinations are Hoppe's effective ones, with their weighted bond lengths. An anion's charge is Bader's, with its hydrogens'. A face's anions are those down to 1.2 Å under its outer layer of cations.", "space_group_within_0.05_A": "P1", "its_cut_leaves_two_like_faces": true, "the_crystal": {"coordination": 6.7, "bond_A": 2.134, "bader_charge_e": 2.66, "anions": ["4 O on 3 cations at 2.09 Å, -1.31 e", "4 O on 4 cations at 2.20 Å, -1.36 e"]}, "layers_of_cations_from_the_top": {"coordination": [5.8, 6.5, 6.7, 6.7, 6.7, 6.8, 6.4, 5.7], "bond_A": [2.174, 2.127, 2.132, 2.132, 2.132, 2.132, 2.125, 2.175], "bader_charge_e": [2.6, 2.65, 2.66, 2.66, 2.66, 2.66, 2.65, 2.6]}, "spacings_between_them_A": [1.473, 2.157, 1.533, 2.16, 1.53, 2.162, 1.475], "their_changes_from_the_crystal's_percent": [-4.2, 0.7, -0.3, 0.8, -0.5, 0.9, -4.1], "each_face's_anions_and_any_foreign_ones_inside": {"top": ["1 Cl on 1 cation at 2.34 Å, -0.63 e", "1 Cl on 2 cations at 2.68 Å, -0.67 e", "4 O on 3 cations at 2.10 Å, -1.30 e"], "bottom": ["1 Cl on 1 cation at 2.36 Å, -0.63 e", "1 Cl on 2 cations at 2.69 Å, -0.66 e", "4 O on 3 cations at 2.10 Å, -1.30 e"]}, "cell_A": [[5.107, 0.0, 0.0], [0.842, 7.361, 0.0], [0.0, 0.0, 31.4]], "fractional_positions": {"Cl": "0.4982 0.9256 0.7763; 0.2550 0.4859 0.7390; 0.6601 0.0217 0.2618; 0.4319 0.5764 0.2237", "O": "0.8606 0.1173 0.7061; 0.7684 0.6341 0.7000; 0.4049 0.1546 0.6802; 0.2764 0.8304 0.6760; 0.9259 0.3619 0.6475; 0.8191 0.8784 0.6431; 0.4337 0.4768 0.6417; 0.3262 0.0044 0.5966; 0.9525 0.6185 0.5928; 0.8493 0.1420 0.5870; 0.4910 0.6592 0.5624; 0.3564 0.3381 0.5583; 0.9944 0.8647 0.5314; 0.8932 0.3841 0.5275; 0.5158 0.9947 0.5207; 0.4095 0.5106 0.4801; 0.0367 0.1219 0.4751; 0.9344 0.6453 0.4700; 0.5785 0.1648 0.4432; 0.4433 0.8435 0.4392; 0.0800 0.3681 0.4145; 0.9784 0.8866 0.4097; 0.5997 0.5008 0.4041; 0.4939 0.0284 0.3597; 0.1105 0.6269 0.3591; 0.0027 0.1476 0.3544; 0.6572 0.6720 0.3248; 0.5265 0.3492 0.3216; 0.1602 0.8760 0.3015; 0.0687 0.3876 0.2958", "Hf": "0.6055 0.9080 0.7038; 0.0705 0.6256 0.6568; 0.6772 0.4159 0.5893; 0.1592 0.1272 0.5402; 0.7634 0.9211 0.4714; 0.2434 0.6299 0.4228; 0.8422 0.4248 0.3530; 0.2969 0.1453 0.3071", "Zr": "0.6340 0.3619 0.6956; 0.0878 0.0827 0.6487; 0.6853 0.8772 0.5788; 0.1672 0.5857 0.5303; 0.7698 0.3799 0.4615; 0.2526 0.0906 0.4127; 0.8587 0.8800 0.3447; 0.3237 0.5968 0.2967"}}, "run_times": ["a crystal's r²SCAN+rVV10 relaxation in VASP, with steps from PET-MAD (12 atoms): 255 s on 16 vCPUs (AMD EPYC).", "a search of the faces with the learned potential PET-MAD, 5 runs (48 to 50 atoms): 185 to 377 s each on 16 vCPUs (AMD EPYC, Intel Xeon).", "a film's r²SCAN+rVV10 relaxation in VASP, with steps from PET-MAD, 2 runs (48 to 50 atoms): 394 to 638 s each on 16 vCPUs (AMD EPYC, Intel Xeon).", "relaxations with the learned potential PET-MAD, 3 runs (48 to 50 atoms): 29 to 39 s each on 8 vCPUs (AMD EPYC, Intel Xeon).", "a film's single points in VASP, in r²SCAN+rVV10, r²SCAN, PBEsol and the LDA, with Bader's charges by critic2, 2 runs (48 to 50 atoms): 848 to 1,297 s each on 16 vCPUs (AMD EPYC).", "a film's one-shot HSE06 single point in VASP, after one in r²SCAN+rVV10, 2 runs (48 to 50 atoms): 749 to 783 s each on 16 vCPUs (AMD EPYC).", "a crystal's single points in VASP, in r²SCAN+rVV10, r²SCAN, PBEsol and the LDA, with Bader's charges by critic2 (12 atoms): 194 s on 8 vCPUs (Intel Xeon).", "a crystal's one-shot HSE06 single point in VASP, after one in r²SCAN+rVV10, 2 runs (12 atoms): 210 to 284 s each on 8 vCPUs (AMD EPYC).", "a crystal's single points in VASP, in r²SCAN+rVV10, r²SCAN, PBEsol and the LDA, with Bader's charges by critic2 (12 atoms): 322 s on 16 vCPUs (AMD EPYC).", "a film's HSE06 single point in VASP, after one in r²SCAN+rVV10 (48 atoms): 6,863 s on 32 vCPUs (AMD EPYC).", "a crystal's HSE06 single point in VASP, after one in r²SCAN+rVV10 (12 atoms): 754 s on 32 vCPUs (Intel Xeon).", "a molecule's r²SCAN+rVV10 relaxation in VASP, and its single points in the other functionals, 2 runs (2 to 3 atoms): 239 to 457 s each on 16 vCPUs (AMD EPYC)."]}